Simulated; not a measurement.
{"formula": "Sr3LaNb3O12", "space_group": "R3", "property": "large polarons", "method": {"name": "r²SCAN, by Fröhlich's model and Feynman's solution of it, from the band masses, the Born charges and the vibrations at Γ", "program": "dft", "known_error": "In our tests on six simple semiconductors and halides, the electrons' coupling lay within 20% of the value that follows from measurements in five (listed by Devreese, arXiv:cond-mat/0004497) and was half of it in CuCl (whose measured phonon we took from memory), and holes, edges of d or f bands and compounds of Pb, Bi or Po weren't tested."}, "notes": ["Masses are in electron masses, at the polar phonons' energy from each band edge, and α is the Fröhlich coupling. The model leaves out short-range forces, which can trap a carrier whatever its α.", "Here k is in the reciprocal vectors of the cell that is given.", "The remaining notes are on the crystal's structure and ground state.", "In a wide-gap oxide of Ti, V, Nb, Ta, Mo or W, the gap in r²SCAN is typically 0 to 15% below the measured edge of absorption, by our tests."], "structure": {"cell": {"a": 5.673, "c": 27.304}, "sites": [["Sr", "3a", 0, 0, 0], ["Sr", "3a", 0, 0, 0.145], ["Sr", "3a", 0, 0, 0.4266], ["La", "3a", 0, 0, 0.5721], ["Nb", "3a", 0, 0, 0.287], ["Nb", "3a", 0, 0, 0.7101], ["Nb", "3a", 0, 0, 0.8619], ["O", "9b", 0.0002, 0.4361, 0.5783], ["O", "9b", 0.0019, 0.4358, 0.4064], ["O", "9b", 0.0042, 0.5666, 0.1663], ["O", "9b", 0.1161, 0.7796, 0.3236]], "relaxed_in": "r²SCAN", "starting_structure": "a calculated one from the Materials Project"}, "values": {"electron_frohlich_coupling": 4.42, "electron_polaron_binding_meV": 294, "electron_polaron_mass_m_e": null, "hole_frohlich_coupling": 5.71, "hole_polaron_binding_meV": null, "hole_polaron_mass_m_e": null, "mean_longitudinal_polar_phonon_meV": 63}, "ground_state": {"method": "r²SCAN", "program": "dft", "energy_above_hull_meV_per_atom": 5, "magnetic_order": "none"}, "notes_on_the_results": {"notes": ["ε∞ is 4.52 and ε₀ is 51.4, and 1/ε∞ − 1/ε₀, as a mean over directions, is 0.200. The longitudinal polar modes that screen most lie between 29 and 98 meV. One mean stands for them only roughly.", "Electrons, at Γ: the conductivity mass is 2.4, and α uses ⟨√m⟩² = 2.1. Summed over the polar modes, α is 4.42, and with a mean phonon of 62 meV the length √(ħ/2mω) is 5.4 Å. The polaron is bound by 294 meV, and its mass is 8.2. With the band's anisotropy, the coupling adds to the polaron's mass, to first order, as α = 4.90 would in a round band. By direction and band, the masses run from about 1.4 to 7.7 or more, so one mass stands for them only roughly. So heavy a carrier, with so short a length, may really be a small polaron, which this model doesn't describe. The band is no ellipsoid, and by a rough estimate its warping could change the polaron's mass by over a fifth. So the polaron's mass counts as no value.", "Holes, at the zone-boundary point k = (0.5, 0, 0.5): the conductivity mass is 4.2, and α uses ⟨√m⟩² = 3.5. Summed over the polar modes, α is 5.71, and with a mean phonon of 63 meV the length √(ħ/2mω) is 4.2 Å. The polaron is bound by 397 meV, and its mass is 26. By direction and band, the masses run from about 2.4 to 7.3 or more, so one mass stands for them only roughly. The polaron's binding and mass count as no value, since so strongly coupled a carrier may well trap itself and hop, which a large polaron's model doesn't describe.", "Each band within 0.12 eV of an edge is calculated out to 0.4 Å⁻¹ from it, and interpolated smoothly between the calculated directions. The conductivity mass is from the carriers' mean squared speed in those bands, by Boltzmann's weights. Their kT is set to two fifths of the phonons' energy, so that a parabolic band's current would be carried at that energy.", "For the coupling and the range of masses, a band is taken as a parabola in each direction, which understates α and the polaron's mass where it flattens further out. Where it doesn't reach the phonons' energy, the parabola is fitted where it comes nearest to that, and is rough. In the coupling, a split-off band counts by its Boltzmann factor at 300 K, or is left out if it's over 0.04 eV away and flat in some direction. A polaron's mass is the conductivity mass times the factor that Feynman's whole solution gives for the ellipsoid that best fits its band."]}, "run_times": {"this_property": ["r²SCAN DFPT Γ-point phonons, permittivity and Born charges with their ground state (19 atoms, 32 k-points, further k-points of its own for the field's response): 38 s on 16 vCPUs (AMD EPYC).", "r²SCAN DFPT Γ-point phonons with their ground state (19 atoms, 196 k-points): 1.9 min on 16 vCPUs (AMD EPYC).", "r²SCAN single point with band energies, 2 runs (19 atoms, 32 k-points): 15 s (bands at 77 k-points) and 27 s (bands at 189 k-points) on 16 vCPUs (AMD EPYC).", "r²SCAN single point with band energies (19 atoms, 32 k-points, bands at 169 k-points): 3.0 min on 4 vCPUs (Intel Xeon).", "Together these used 63 vCPU-minutes."]}}